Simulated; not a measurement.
{"formula": "CuMnIn2Te4", "space_group": "I-42m", "property": "electric field gradients and quadrupole couplings", "method": {"name": "r²SCAN+rVV10", "program": "dft", "known_error": "In our tests on 74 crystals, none a known magnet or with a U, 83 quadrupole couplings lay typically 10% from the measured ones, but small ones can be far off, and in four salts with nearly degenerate d orbitals Fe's Mössbauer splittings were mostly 1.6 to 3 times too large."}, "notes": ["The gradients are for atoms at rest. Vzz is the tensor's principal value of largest size. A coupling is the size of eQVzz/h, for the isotope's tabulated quadrupole moment Q (Stone, IAEA, INDC(NDS)-0833, 2021).", "Spin–orbit coupling is left out, which can move the gradients at and beside In and Te. In our tests it moved some heavy elements' by next to nothing, and Bi's in Bi₂Se₃ by over half.", "The gradients are those of the magnetic state, whose order, uneven filling of the orbitals or slight distortion can give a site a gradient or an asymmetry that the structure's symmetry forbids. Where it makes a site's atoms differ, the largest is given. An NQR line leaves out the hyperfine field of that order, which would split it.", "The remaining notes are on the crystal's structure and ground state.", "r²SCAN+rVV10 can give a metal moments that are too large, or that the real one lacks, and can choose the wrong order."], "caution": "Some of these results are doubtful; see the notes after them.", "values": {"sites": {"Cu": {"Vzz_1e21_V_per_m2": 0.06, "asymmetry": 0.0, "Vzz_axis": "along c", "isotope": "63Cu", "quadrupole_coupling_size_MHz": 0.319, "highest_NQR_line_MHz": 0.159}, "Mn": {"Vzz_1e21_V_per_m2": 2.69, "asymmetry": 0.0, "isotope": "55Mn", "quadrupole_coupling_size_MHz": 21.5, "highest_NQR_line_MHz": 6.44}, "In": {"Vzz_1e21_V_per_m2": -1.7, "asymmetry": 0.0, "isotope": "115In", "quadrupole_coupling_size_MHz": 31.7, "highest_NQR_line_MHz": 5.28}, "Te": {"Vzz_1e21_V_per_m2": -20.0, "asymmetry": 0.68}}}, "structure": {"cell": {"a": 6.385, "c": 12.555}, "sites": [["Cu", "2a", 0, 0, 0], ["Mn", "2b", 0, 0, 0.5], ["In", "4d", 0, 0.5, 0.25], ["Te", "8i", 0.2425, 0.2425, 0.109]], "relaxed_in": "r²SCAN+rVV10", "starting_structure": "a calculated one from the Alexandria database"}, "ground_state": {"method": "r²SCAN+rVV10", "program": "dft", "energy_above_hull_meV_per_atom": 104, "magnetic_order": "ferromagnetic"}, "notes_on_the_results": {"notes": ["At Cu, a coarser mesh of k-points changes the gradient by 17%.", "By Löwdin's projections, Cu's d orbitals hold 9.84 electrons, and dxy + dx²−y² − (dxz + dyz)/2 − dz² is −0.02, with z along the axis of Vzz. These counts move charge from anions to cations, so they compare only between sites with like neighbours, and to about 0.03 electron. A positive imbalance makes Vzz more positive, but uneven p orbitals, which aren't counted, often outweigh it.", "At Mn, In and Te, a coarser mesh of k-points may change the gradient by up to a quarter, or by 0.04 × 10²¹ V/m² where it is small."]}, "run_times": {"this_property": ["r²SCAN+rVV10 single point with electric field gradients, 2 runs (8 atoms, spin-polarised): 99 s (800 k-points) and 2.6 min (1,600 k-points) on 16 vCPUs (AMD EPYC).", "r²SCAN+rVV10 single point (8 atoms, 8×8×8 k-mesh, spin-polarised): 58 s on 16 vCPUs (AMD EPYC).", "Together these used 83 vCPU-minutes."]}}